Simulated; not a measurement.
{"formula": "La3RuBr3", "space_group": "I4_132", "property": "Bader charges", "method": {"name": "r²SCAN+rVV10, with Bader's analysis of the density", "program": "our DFT code", "known_error": "In our tests on over 100 crystals, our DFT code's and VASP's mean charges of an element differed by 0.01 e in the median, and by about 0.3 e at most, in perchlorates, where our DFT code's match a calculation with all the electrons."}, "notes": ["A Bader charge is not an oxidation state: in a salt it's usually smaller, and in an alloy it also counts how the atoms share the space.", "Our own script averages the atoms' charges, and gives any maximum of the density on a bond between two like atoms of a non-metal or metalloid to those atoms.", "Electrons between the atoms, as in an electride, count as an atom's unless the density has a maximum there.", "The remaining notes are on the crystal's structure and ground state.", "A real form can lie above another if it is made at high pressure or temperature. DFT can also misrank two forms, as r²SCAN puts rutile above anatase, and hcp Co above bcc."], "structure": {"cell": {"a": 12.059}, "sites": [["La", "24g", 0.125, 0.1104, 0.3604], ["Ru", "8a", 0.125, 0.125, 0.125], ["Br", "24h", 0.125, 0.3845, 0.8655]], "relaxed_in": "r²SCAN+rVV10", "starting_structure": "a measured one from the Crystallography Open Database"}, "values": {"mean_charges_e": {"La": 1.44, "Ru": -2.01, "Br": -0.77}, "mean_basin_volumes_Å3": {"La": 24.1, "Ru": 32.5, "Br": 37.7}}, "ground_state": {"method": "r²SCAN+rVV10", "program": "our DFT code", "energy_above_hull_meV_per_atom": 11, "magnetic_order": "none"}, "notes_on_the_results": {"notes": ["The remaining notes are on the crystal's structure and ground state.", "The crystal lies 11 meV per atom above another structure of this formula, one built by analogy with a form of Pr₃RuBr₃, in space group P2_1/m."]}, "run_times": {"this_property": ["Our DFT code, r²SCAN+rVV10 single point with Bader charges (28 atoms, 5×5×5 k-mesh): 41 s on 16 vCPUs (AMD EPYC)."]}}